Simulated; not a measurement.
{"formula": "CaIn2O4", "space_group": "Cmcm", "property": "refractive index and optical absorption", "method": {"name": "r²SCAN by independent particles, moved to HSE06's gap, without excitons, local fields, phonons or spin–orbit coupling", "program": "dft", "known_error": "In our tests on 54 crystals with direct gaps over 1.2 eV, it missed the refractive index measured below the gap by 3% on average, while Abbe numbers were about a quarter too high, and absorption near the edge was often only half the measured."}, "notes": ["The onsets share the error of HSE06's gap. In our tests on 31 oxides and halides of Zn, Cd, Ga, In, Ge, Sn or Sb, HSE06's gap was nearly always narrower than the measured one, by 0.55 eV on average.", "The remaining notes are on the crystal's structure and ground state.", "The gap of an oxide of Zn, Cd, In or tetravalent Sn in r²SCAN is often half the real one."], "caution": "The crystal's structure or ground state is in some doubt; see the notes after the results.", "structure": {"cell": {"a": 3.201, "b": 10.573, "c": 10.459}, "sites": [["Ca", "4c", 0, 0.1118, 0.25], ["In", "8f", 0, 0.3659, 0.0725], ["O", "4a", 0, 0, 0], ["O", "4c", 0, 0.4568, 0.25], ["O", "8f", 0, 0.2727, 0.6125]], "relaxed_in": "r²SCAN", "starting_structure": "a guess, made by putting other elements into another crystal's structure, and relaxing or resizing it with learned potentials"}, "values": {"refractive_index_at_long_wavelengths": 1.98, "electronic_permittivity": 3.94, "refractive_index_at_589_nm": 2.03, "refractive_index_at_589_nm_by_polarisation": {"along a": 2.04, "along b": 2.04, "along c": 2.01}, "birefringence_at_long_wavelengths": 0.031, "birefringence_at_589_nm": 0.029, "abbe_number": 27, "onset_of_direct_absorption_at_1_per_μm_eV": 3.66, "onset_above_band_gap_eV": 0.48, "onset_of_direct_absorption_at_10_per_μm_eV": 4.57, "direct_absorption_at_589_nm_per_μm": 0, "efficiency_of_an_ideal_solar_cell_0.5_μm_thick_by_direct_absorption_percent": 0.7}, "ground_state": {"method": "r²SCAN", "program": "dft", "energy_above_hull_meV_per_atom": 14, "magnetic_order": "none"}, "notes_on_the_results": {"notes": ["Every transition is moved up by 0.90 eV, which makes the least direct gap 3.33 eV, as in HSE06. The band gap in HSE06 is 3.18 eV, and without phonons nothing is absorbed between the two.", "The transition across r²SCAN's least direct gap, at Γ, is forbidden or nearly so: its Kane energy 2|p|²/m is under 0.01 eV. The first transition at that point whose mean Kane energy is 1 eV or more lies 0.20 eV higher.", "Direct absorption that is under 1 per μm, but can still matter in a thick piece, begins at the least direct gap of 3.33 eV.", "Some polarisation reaches 1 per μm at 3.55 eV, and at 3.84 eV all of them do, a spread of 0.29 eV. By axis, it is first reached at 3.55 eV along a, 3.84 eV along b and 3.68 eV along c.", "Up to 10 eV, the mean ε₂, smoothed, has a peak of 5.0 at 8.0 eV.", "Sunlight (AM1.5G) offers 1.1 mA/cm² above the band gap of 3.18 eV, of which a film 500 nm thick on a mirror, with no reflection at its front, absorbs 0.3 by direct transitions. With only the radiative loss of a perfect absorber with that gap, a film's efficiency would be 0.7%.", "The remaining notes are on the crystal's structure and ground state.", "The crystal lies 14 meV per atom above another structure of this formula, one built by analogy with a form of SrIn₂O₄, in space group Pnma."]}, "run_times": {"this_property": ["HSE06 single point with band energies (14 atoms, 96 k-points, bands at 1 k-point): 38 s on 16 vCPUs (AMD EPYC).", "r²SCAN single point with independent-particle optics, 2 runs (14 atoms, 96 k-points): 14 s (1 k-point for the optics, 30 empty bands) and 2.4 min (50 empty bands) on 4 vCPUs (AMD EPYC).", "Together these used 21 vCPU-minutes."]}}